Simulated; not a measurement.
{"title": "CH₃* + H* → CH₄(g), at two bonded surface atoms (Ge–CH₃ and Ge–H) on otherwise H-covered Si(110)", "sort": "recombinative desorption", "process": "epitaxy on Si from the vapour, or its doping, pretreatment or contamination", "equation": "CH₃* + H* → CH₄(g)", "surface": "H-covered Si(110): unreconstructed. Each dangling bond bears H, except at the reacting site. The site is two bonded surface atoms (Ge and Ge), of which the first bears CH₃ and the second H. In the equation, * marks a group on the surface.", "series": [{"series": "recombinative desorption, as the reaction changes (crystal: Si; face: (110); cover of the other sites: H; site: two bonded surface atoms; site's atoms: Ge and Ge)", "what_changes": "the reaction", "here": "CH₃* + H* → CH₄(g), at two bonded surface atoms (Ge–CH₃ and Ge–H)"}, {"series": "recombinative desorption, as the site's atoms change (reaction: CH₃* + H* → CH₄(g); crystal: Si; face: (110); cover of the other sites: H; site: two bonded surface atoms)", "what_changes": "the site's atoms", "here": "at two bonded surface atoms (Ge–CH₃ and Ge–H)"}, {"series": "recombinative desorption, as the face changes (reaction: CH₃* + H* → CH₄(g); crystal: Si; cover of the other sites: H; site's atoms: Ge and Ge)", "what_changes": "the face", "here": "(110), at two bonded surface atoms (Ge–CH₃ and Ge–H)"}, {"series": "recombinative desorption, as the site changes (reaction: CH₃* + H* → CH₄(g); crystal: Si; face: (110); cover of the other sites: H; site's atoms: Ge and Ge)", "what_changes": "the site", "here": "at two bonded surface atoms (Ge–CH₃ and Ge–H)"}], "method": {"slab": "The slab has 5 atomic layers, and was built at the bulk's r²SCAN+rVV10 lattice constants. Its lowest layer is held, as is the underside's ending of H. The top's reconstruction and cover were chosen, and weren't tested against others. For this record DFT relaxed all but the 24 held atoms of the slab's 87 (Ge₂Si₅₈CH₂₆), in a periodic cell of 11.53 by 10.87 Å at 90° (1.25 nm²) that is 25 Å high.", "dft": "Plane-wave PAW DFT in our DFT code, with a cutoff of 510 eV (around which the plane waves fade out), a 2×2 mesh of k-points shifted from Γ by 0.5 and 0.5 of a step, Gaussian smearing of 0.02 eV and a dipole correction. Each gas is one molecule in a box, at the same cutoff. Structures were converged on r²SCAN+rVV10's own forces, to 0.03 eV/Å unless a doubt says otherwise, by our optimiser, in which a learned potential only chooses the next point. Each energy is then a single point with a search for lower electronic states, magnetic ones included. The values in HSE06-D3(BJ), rev-vdW-DF2 and RPBE are such single points on r²SCAN+rVV10's structures, and not those methods' own minima or saddles. RPBE has no dispersion term, so can put a state that dispersion binds, as it does a large adsorbed molecule, far too high.", "search": "Paths were searched with the potential PET-MAD (PET-MAD-S 1.6, learned from r²SCAN without spin), with D3(BJ) added. From 2 choices of reacting atoms it relaxed 191 poses with the bonds half made, tried to climb from 5 of them to saddles, and drove the bonds from 20 other starts, and found 24 paths, repeats included. One of the lowest paths was then tried in DFT. Each saddle has a negative curvature in DFT, and was followed down on both sides. A lower path, or another reaction altogether, may exist.", "clusters": "A value “on a cluster” is the slab's in HSE06-D3(BJ), plus the named method's less HSE06-D3(BJ)'s on CH16Ge2Si4, which is cut from each structure around the reacting atoms, with H on its 10 cut bonds. A gas is its own cluster. Those runs are our DFT code's, all-electron and scalar-relativistic, with the functionals in x2c-TZVPPall with added diffuse functions, and with no counterpoise correction. CCSD(T) is on restricted Hartree–Fock orbitals, with a frozen core and frozen natural orbitals, in x2c-TZVPPall, and MP2 adds the step to x2c-QZVPPall with diffuse functions, without extrapolating. Whatever the cluster leaves out, such as most of a molecule's binding by dispersion, stays the hybrid's. As a test of the cut, the change from r²SCAN+rVV10 to HSE06-D3(BJ) in the barrier differs by 0.00 eV between cluster and slab, or 0% of that value.", "zero_point_terms": "They are harmonic, from the vibrations of 13 atoms at and around the reacting bonds, with all the others held. Each is for r²SCAN+rVV10's own states, and needn't suit a method whose value is between others."}, "known_errors": ["This sort of step missed our check against measurements. Against 6 measured barriers to the desorption of H₂ from Si, Ge and diamond, and of HCl and HBr from Ge, with zero-point terms added and the lowest of our mechanisms for each, r²SCAN+rVV10 was off by 0.33 eV on average (15% of their mean size), and too high in 4. On the same structures the error was 0.34 eV (15%) in HSE06-D3(BJ), 0.43 eV (19%) in rev-vdW-DF2, 0.49 eV (21%) in RPBE. Of 8 differences over 0.3 eV between those cases, r²SCAN+rVV10 had the right sign in 8, and was off by 0.63 eV (39%) on average. Most of the references rest on desorption peaks with an assumed prefactor, and are uncertain by about 15%. The largest misses, on diamond, are each for one mechanism. ", "In 94 random steps of this kind, a second search with two to four times the tries found a path more than 0.1 eV lower, or one with no barrier, in 6, where barriers averaged 1.0 eV. Six slower ones hadn't ended, and neither search can find a mechanism that wasn't among its routes.", "On our structures, mostly of non-metals, VASP's single points repeated 133 of r²SCAN+rVV10's barriers to 0.008 eV on average (1% of their mean size), and 159 reaction energies to 0.012 eV (1%). A finer k-mesh moved such values by under 0.01 eV on average (under 1%), and by 0.17 eV at most.", "Energies are electronic ones, extrapolated to no smearing, with no zero-point, thermal or entropy terms and no spin–orbit coupling. They hold for this slab and coverage, and the slab's size wasn't varied for this case."], "reacting_bonds": {"site_and_mechanism": "the two groups join and leave", "bonds_to_form": ["C84–H83"], "bonds_to_break": ["Ge5–C84", "Ge2–H83"], "pairs_that_the_search_drew_together": ["Ge5–H83"]}, "outcome": "One saddle was found on the path.", "values": [{"quantity": "barrier", "definition": "The energy of the saddle less that of the path's start.", "eV": {"r²SCAN+rVV10": 2.61, "CCSD(T) on a cluster": 2.88, "HSE06-D3(BJ)": 2.67, "rev-vdW-DF2": 2.39, "RPBE": 2.44, "ωB97M-V on a cluster": 2.91}, "agreement": "The slab's 3 methods with dispersion span 0.28 eV, or 11% of r²SCAN+rVV10's value.", "zero_point_term_to_add_eV": {"r²SCAN+rVV10": -0.1}}, {"quantity": "reverse barrier", "definition": "The energy of the saddle less that of the path's end.", "eV": {"r²SCAN+rVV10": 1.66, "CCSD(T) on a cluster": 1.85, "HSE06-D3(BJ)": 1.74, "rev-vdW-DF2": 1.74, "RPBE": 1.93, "ωB97M-V on a cluster": 1.9}, "agreement": "The slab's 3 methods with dispersion span 0.08 eV, or 5% of r²SCAN+rVV10's value.", "zero_point_term_to_add_eV": {"r²SCAN+rVV10": -0.13}}, {"quantity": "reaction energy", "definition": "The energy of the products apart less that of the surface before the step. It's negative where the step releases energy. The surface after is the lowest of 3 relaxed forms.", "eV": {"r²SCAN+rVV10": 1.09, "CCSD(T) on a cluster": 1.17, "HSE06-D3(BJ)": 1.1, "rev-vdW-DF2": 0.78, "RPBE": 0.35, "ωB97M-V on a cluster": 1.17}, "agreement": "The slab's 3 methods with dispersion agree on the sign, and span 0.32 eV, or 29% of r²SCAN+rVV10's value. RPBE, without dispersion, has the same sign as r²SCAN+rVV10.", "zero_point_term_to_add_eV": {"r²SCAN+rVV10": 0.01}}, {"quantity": "reaction energy before anything leaves", "definition": "The energy of the path's end less that of the surface before the step.", "eV": {"r²SCAN+rVV10": 0.93, "CCSD(T) on a cluster": 0.99, "HSE06-D3(BJ)": 0.9, "rev-vdW-DF2": 0.63, "RPBE": 0.47, "ωB97M-V on a cluster": 0.98}, "agreement": "The slab's 3 methods with dispersion agree on the sign, and span 0.30 eV, or 32% of r²SCAN+rVV10's value. RPBE, without dispersion, has the same sign as r²SCAN+rVV10.", "zero_point_term_to_add_eV": {"r²SCAN+rVV10": 0.04}}, {"quantity": "desorption energy of what leaves", "definition": "The energy of the products apart less that of the path's end. It includes the surface's relaxation afterwards, and no barrier to it was searched for.", "eV": {"r²SCAN+rVV10": 0.16, "CCSD(T) on a cluster": 0.18, "HSE06-D3(BJ)": 0.2, "rev-vdW-DF2": 0.15, "RPBE": -0.13, "ωB97M-V on a cluster": 0.2}, "agreement": "The slab's 3 methods with dispersion agree on the sign, and span 0.05 eV, or 31% of r²SCAN+rVV10's value. RPBE, without dispersion, has the opposite sign to r²SCAN+rVV10.", "zero_point_term_to_add_eV": {"r²SCAN+rVV10": -0.03}}], "rate_constants": {"about": "log₁₀ of rates in s⁻¹ over one saddle at one site, by harmonic transition-state theory. Each takes its method's energies, and r²SCAN+rVV10's quantum vibrations of the atoms that the zero-point terms cover, with those under 50 cm⁻¹ raised to that. The spread is that of the methods with dispersion. It isn't the whole error, since tunnelling, other paths, anharmonic motion and the other atoms' entropy are left out. None is given where a barrier is too low for the theory, or from a molecule that the method binds by under 3kT. They haven't been checked against measurements, and aren't rates of growth or etching.", "tables": [{"of": "From the path's start over the saddle.", "rates": [{"celsius": 400, "log10_per_second": {"r²SCAN+rVV10": -5.3, "CCSD(T) on a cluster": -7.4, "HSE06-D3(BJ)": -5.8, "rev-vdW-DF2": -3.7, "RPBE": -4.1, "ωB97M-V on a cluster": -7.6}, "spread_in_decades": 3.9}, {"celsius": 600, "log10_per_second": {"r²SCAN+rVV10": -0.9, "CCSD(T) on a cluster": -2.5, "HSE06-D3(BJ)": -1.3, "rev-vdW-DF2": 0.3, "RPBE": 0.0, "ωB97M-V on a cluster": -2.7}, "spread_in_decades": 3.0}, {"celsius": 800, "log10_per_second": {"r²SCAN+rVV10": 1.8, "CCSD(T) on a cluster": 0.6, "HSE06-D3(BJ)": 1.5, "rev-vdW-DF2": 2.9, "RPBE": 2.6, "ωB97M-V on a cluster": 0.4}, "spread_in_decades": 2.5}, {"celsius": 1000, "log10_per_second": {"r²SCAN+rVV10": 3.7, "CCSD(T) on a cluster": 2.7, "HSE06-D3(BJ)": 3.5, "rev-vdW-DF2": 4.6, "RPBE": 4.4, "ωB97M-V on a cluster": 2.5}, "spread_in_decades": 2.1}]}]}, "states": {"about": "All of these are r²SCAN+rVV10's, unless a key names another method. An atom's number is its place in the cell, and a bonded neighbour is any atom within about 1.3 times the sum of the covalent radii, which at a saddle can be a mere contact. Energies count from the surface before the step, with any arriving gas far away. An imaginary wavenumber is from DFT's curvature along a direction that the optimiser's model gave, so its size is a lower limit. Stiff vibrations are the harmonic ones above 1300 cm⁻¹, of the atoms around the reacting bonds alone. Bader's charges are left out where their basins were doubtful, and on a slab with covalent bonds between like atoms, where their signs can mislead. Löwdin's are on another scale, and are too positive by the electrons that their orbitals miss, as their mean shows. A slab's gap and edges are those of the whole thin slab at its k-points, surface states and underside included, so they aren't the material's own. Those points omit Γ, so they can overstate even the slab's gap, and serve only to compare states. Where a molecule has no bound empty level, its LUMO is a state of its box. The dipole is the whole cell's, and is positive where its positive end is on top.", "in_order": [{"state": "the surface before the step", "is": "a minimum", "energy_eV": 0.0, "lengths_Å": {"C84–H83": 3.89, "Ge5–C84": 1.98, "Ge2–H83": 1.54, "Ge5–H83": 3.26}, "stiff_vibrations_per_cm": [1448, 1450, 2047, 2142, 2145, 3041, 3130, 3155], "bonded_neighbours_Å": {"Ge2": "H83 1.54, Si4 2.37, Si14 2.38, Ge5 2.42", "Ge5": "C84 1.98, Si3 2.37, Si17 2.40, Ge2 2.42", "H83": "Ge2 1.54", "C84": "H85 1.09, H86 1.09, H87 1.09, Ge5 1.98"}, "loewdin_charges_e": {"Ge2": 0.02, "Ge5": 0.24, "H83": -0.02, "C84": -0.66, "mean of all atoms": 0.04}, "gap_eV": {"r²SCAN+rVV10": 2.05, "HSE06-D3(BJ)": 2.48}, "band_edges_from_the_vacuum_eV": {"r²SCAN+rVV10": {"highest_filled": -5.16, "lowest_empty": -3.11}, "HSE06-D3(BJ)": {"highest_filled": -5.4, "lowest_empty": -2.91}}, "dipole_e_Å": 0.08}, {"state": "the path's start", "is": "a minimum", "energy_eV": -0.02, "lengths_Å": {"C84–H83": 3.85, "Ge5–C84": 1.97, "Ge2–H83": 1.54, "Ge5–H83": 3.26}, "stiff_vibrations_per_cm": [1449, 1451, 2047, 2142, 2146, 3038, 3128, 3144], "bonded_neighbours_Å": {"Ge2": "H83 1.54, Si4 2.37, Si14 2.38, Ge5 2.42", "Ge5": "C84 1.97, Si3 2.37, Si17 2.40, Ge2 2.42", "H83": "Ge2 1.54", "C84": "H85 1.09, H87 1.09, H86 1.09, Ge5 1.97"}, "loewdin_charges_e": {"Ge2": 0.02, "Ge5": 0.24, "H83": -0.03, "C84": -0.67, "mean of all atoms": 0.04}, "gap_eV": {"r²SCAN+rVV10": 2.05, "HSE06-D3(BJ)": 2.48}, "dipole_e_Å": 0.08}, {"state": "the saddle", "is": "a saddle", "energy_eV": 2.59, "lengths_Å": {"C84–H83": 1.53, "Ge5–C84": 2.19, "Ge2–H83": 1.91, "Ge5–H83": 1.7}, "angles_deg": {"Ge5–C84–H83": 51, "Ge2–H83–C84": 169}, "imaginary_wavenumber_per_cm": 1268, "stiff_vibrations_per_cm": [1423, 1442, 1480, 2120, 2152, 3016, 3101, 3146], "bonded_neighbours_Å": {"Ge2": "H83 1.91, Si4 2.42, Si14 2.42, Ge5 2.55", "Ge5": "H83 1.70, C84 2.19, Si3 2.37, Si17 2.38, Ge2 2.55", "H83": "Ge5 1.70, Ge2 1.91", "C84": "H85 1.09, H86 1.09, H87 1.09, Ge5 2.19"}, "loewdin_charges_e": {"Ge2": -0.23, "Ge5": 0.23, "H83": 0.2, "C84": -0.64, "mean of all atoms": 0.04}, "gap_eV": {"r²SCAN+rVV10": 1.82, "HSE06-D3(BJ)": 2.22}, "dipole_e_Å": 0.12}, {"state": "the path's end", "is": "a minimum", "energy_eV": 0.93, "lengths_Å": {"C84–H83": 1.09, "Ge5–C84": 3.37, "Ge2–H83": 3.56, "Ge5–H83": 3.42}, "bonded_neighbours_Å": {"Ge2": "Ge5 2.40, Si4 2.44, Si14 2.51", "Ge5": "Si3 2.38, Si17 2.38, Ge2 2.40", "H83": "C84 1.09", "C84": "H83 1.09, H86 1.09, H85 1.09, H87 1.09"}, "loewdin_charges_e": {"Ge2": -0.14, "Ge5": 0.17, "H83": 0.21, "C84": -0.63, "mean of all atoms": 0.04}, "gap_eV": {"r²SCAN+rVV10": 1.23, "HSE06-D3(BJ)": 1.65}, "dipole_e_Å": 0.02}, {"state": "the surface after the step", "is": "a minimum", "stiff_vibrations_per_cm": [2131, 2157], "bonded_neighbours_Å": {"Ge2": "Ge5 2.40, Si4 2.44, Si14 2.52", "Ge5": "Si3 2.38, Si17 2.38, Ge2 2.40"}, "loewdin_charges_e": {"Ge2": -0.13, "Ge5": 0.16, "mean of all atoms": 0.04}, "gap_eV": {"r²SCAN+rVV10": 1.15, "HSE06-D3(BJ)": 1.58}, "band_edges_from_the_vacuum_eV": {"r²SCAN+rVV10": {"highest_filled": -5.23, "lowest_empty": -4.08}, "HSE06-D3(BJ)": {"highest_filled": -5.43, "lowest_empty": -3.86}}, "dipole_e_Å": -0.05}, {"state": "the leaving gas", "is": "a molecule of CH₄", "lengths_Å": {"C84–H83": 1.09}, "bonded_neighbours_Å": {"H83": "C84 1.09", "C84": "H83 1.09, H87 1.09, H85 1.09, H86 1.09"}, "loewdin_charges_e": {"H83": 0.21, "C84": -0.65, "mean of all atoms": 0.04}, "homo_lumo_gap_eV": {"r²SCAN+rVV10": 9.74, "HSE06-D3(BJ)": 10.18}}]}, "structures": {"about": "Positions in Å of the reacting groups and the atoms that hold them, with the vacuum along +z. The slab is periodic in its plane, so two bonded atoms may be printed a cell apart. The minima and saddles are r²SCAN+rVV10's.", "the path's start": "Ge2 3.82 1.33 14.90; Si3 7.72 1.32 14.87; Si4 1.89 2.72 14.89; Ge5 5.80 2.71 14.97; Si14 3.84 -0.02 12.95; Si17 5.77 4.09 13.01; H83 3.79 0.42 16.14; C84 5.82 3.64 16.70; H85 5.02 4.37 16.76; H86 5.69 2.89 17.48; H87 6.78 4.14 16.85", "the saddle": "Ge2 3.73 1.05 15.21; Si3 7.74 1.29 14.85; Si4 1.98 2.68 14.87; Ge5 5.73 2.54 14.66; Si14 3.85 0.00 13.03; Si17 5.74 4.16 12.92; H83 4.89 2.28 16.12; C84 5.71 3.44 16.66; H85 4.79 3.95 16.96; H86 6.09 2.81 17.46; H87 6.46 4.20 16.42", "the path's end": "Ge2 3.70 1.05 15.34; Si3 7.68 1.32 14.83; Si4 1.93 2.67 14.88; Ge5 5.55 2.35 14.54; Si14 3.89 0.06 13.05; Si17 5.73 4.11 12.95; H83 4.71 3.59 17.62; C84 5.79 3.77 17.58; H85 6.06 4.50 18.35; H86 6.32 2.84 17.76; H87 6.06 4.18 16.61"}, "run_times": ["relaxations with the learned potential PET-MAD and D3(BJ) (87 atoms): 26 s on 8 vCPUs (AMD EPYC).", "search for the step's paths with the learned potential PET-MAD and D3(BJ) (87 atoms): 1,866 s on 16 vCPUs (AMD EPYC).", "r²SCAN+rVV10 relaxation in our DFT code, with the learned potential PET-MAD choosing the steps, 4 runs (82 to 87 atoms): 31 to 48 s each on 16 vCPUs (AMD EPYC).", "r²SCAN+rVV10 single point in our DFT code, with a search for lower electronic states, 8 runs (82 to 87 atoms): 54 to 243 s each on 16 vCPUs (AMD EPYC, Intel Xeon).", "r²SCAN+rVV10 search for saddles and their ends in our DFT code, with the learned potential PET-MAD choosing the steps (87 atoms): 831 s on 16 vCPUs (AMD EPYC).", "r²SCAN+rVV10 relaxation of a molecule in our DFT code, with the learned potential PET-MAD choosing the steps (5 atoms): 19 s on 8 vCPUs (AMD EPYC).", "r²SCAN+rVV10 single point of a molecule in our DFT code, with a search for lower electronic states (5 atoms): 15 s on 8 vCPUs (AMD EPYC).", "rev-vdW-DF2 single point of a molecule in our DFT code, with a search for lower electronic states (5 atoms): 18 s on 8 vCPUs (AMD EPYC).", "RPBE single point of a molecule in our DFT code, with a search for lower electronic states (5 atoms): 11 s on 8 vCPUs (AMD EPYC).", "HSE06-D3(BJ) single point of a molecule in our DFT code, with a search for lower electronic states (5 atoms): 19 s on 8 vCPUs (AMD EPYC).", "rev-vdW-DF2 single point in our DFT code, with a search for lower electronic states (87 atoms): 54 s on 16 vCPUs (AMD EPYC).", "RPBE single point in our DFT code, with a search for lower electronic states (87 atoms): 49 s on 16 vCPUs (AMD EPYC).", "HSE06-D3(BJ) single point in our DFT code, with a search for lower electronic states (87 atoms): 14 s on one H200.", "rev-vdW-DF2 single points on 4 structures in our DFT code, with a search for lower electronic states (87 atoms): 203 s on 16 vCPUs (AMD EPYC).", "RPBE single points on 4 structures in our DFT code, with a search for lower electronic states (87 atoms): 147 s on 16 vCPUs (AMD EPYC).", "HSE06-D3(BJ) single points on 4 structures in our DFT code, with a search for lower electronic states (87 atoms): 52 s on one H200.", "r²SCAN+rVV10 force constants by finite differences in our DFT code, 5 runs (82 to 87 atoms): 326 to 805 s each on 16 vCPUs (AMD EPYC).", "r²SCAN+rVV10 force constants by finite differences in our DFT code (5 atoms): 80 s on 8 vCPUs (Intel Xeon).", "single points of a molecule or a capped cluster in HSE06-D3(BJ), ωB97M-V, r²SCAN+rVV10, in a triple-zeta basis, in our DFT code, 6 runs (5 to 23 atoms): 4 to 31 s each on 8 vCPUs (AMD EPYC, Intel Xeon).", "CCSD(T) of a molecule or a capped cluster in a triple-zeta basis, with MP2 in a quadruple-zeta one, in our DFT code, 5 runs (18 to 23 atoms): 84 to 253 s each on 16 vCPUs (AMD EPYC).", "CCSD(T) of a molecule or a capped cluster in a triple-zeta basis, with MP2 in a quadruple-zeta one, in our DFT code (5 atoms): 4 s on 8 vCPUs (Intel Xeon)."]}